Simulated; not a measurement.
{"formula": "MnC6O2N6H8", "space_group": "C2/m", "property": "magnetocrystalline anisotropy and orbital moments", "method": {"name": "r²SCAN with spin–orbit coupling, in the projected form, by second variation", "program": "dft", "known_error": "On insulators with first-row d³ or high-spin d⁵ ions in our tests, it missed the measured anisotropy by up to 0.35 meV per magnetic atom. On eight of those in the DFT code, second variation missed by up to 0.13 meV, which was half of that crystal's measured value, and gave the wrong sign for one with a tiny anisotropy. r²SCAN has no unique form for spins that can tilt. On 60 random magnets with small cells, in the DFT code but with older PAW data and coarser k-meshes, the spin–orbit part in its multicollinear form, which we trust less, differed from the projected form's by a median of 21%, and had the other sign for 6. In the projected form, second variation came within 10% of self-consistent runs for 56 of the 58 of those that had both."}, "notes": ["These values belong to the calculated collinear order, which may well not be the real one, and another order would have others.", "The anisotropy is for 0 K, and includes the dipolar energy.", "The remaining notes are on the crystal's structure and ground state.", "Without a U, the gap in r²SCAN+rVV10 of a compound with moments on an open d shell can be several times too narrow.", "r²SCAN+rVV10 can choose the wrong magnetic order, or give one to a crystal that really has none."], "caution": "Some of these results are doubtful; see the notes after them.", "values": {"anisotropy_constant_MJ_per_m3": 0.011, "anisotropy_energy_meV_per_magnetic_atom": 0.017, "easy_axis": "[0.18 −0.17 1]", "hard_axis": "[−0.12 1 0.23]", "direction_is_clear_of_the_known_error": false}, "structure": {"cell": {"a": 12.052, "b": 7.484, "c": 6.427, "beta": 119.76}, "sites": [["Mn", "2a", 0, 0, 0], ["C", "4i", 0.2367, 0, 0.8848], ["C", "8j", 0.0835, 0.3486, 0.3563], ["O", "4i", 0.1918, 0, 0.0532], ["N", "4i", 0.377, 0, 0.5324], ["N", "8j", 0.0536, 0.2063, 0.2729], ["H", "4i", 0.1532, 0, 0.706], ["H", "4i", 0.2632, 0, 0.2182], ["H", "8j", 0.2064, 0.3801, 0.0928]], "relaxed_in": "r²SCAN+rVV10", "starting_structure": "a measured one from the Crystallography Open Database"}, "ground_state": {"method": "r²SCAN+rVV10", "program": "dft", "energy_above_hull_meV_per_atom": 295, "magnetic_order": "antiferromagnetic"}, "notes_on_the_results": {"notes": ["In the calculated order, spins are opposed in all of the Mn–Mn pairs at 6.43 Å and in half at 7.09 Å. The real crystal's pattern can be another.", "Spin–orbit coupling is added to the collinear state by second variation. In r²SCAN the spin moments within atomic spheres are Mn ±4.21 μB. Without spin–orbit coupling, and on a rough k-mesh, the gap is about 3.2 eV.", "The easiest direction comes out as [0.18 −0.17 1]. Spins along [1 0.35 0.46] cost 0.0167 meV per magnetic atom more, and along [−0.12 1 0.23], the hardest, 0.0312. The barrier between the first two is K = 0.0106 MJ/m³. K is less than semilocal functionals usually miss by in an insulator, so which direction is easier isn't settled. The order has less symmetry than the crystal, and this is for the domain whose spins are reversed by the shortest step along [1 −1 0] and kept by that along [110].", "In meV per magnetic atom, the energy along [1 0.35 0.46] less that along [0.18 −0.17 1] is made of +0.0272 from spin–orbit coupling in second variation and −0.0106 from the dipolar fields between the atoms (without a sample's shape). Half the change in each element's spin–orbit energy is Mn +0.0174, C +0.0004, O +0.0084, N +0.0011, H +0.0000. That splits what two elements cause together equally between them, and would add up to the first part if second order were exact.", "Orbital moments projected on orthogonalised (Löwdin) atomic orbitals are all under 0.002 μB.", "The dipolar part is summed over the spin density of the run without spin–orbit coupling. It leaves out each atom's field on itself, taking an atom to be all the points that lie nearest to it. With touching spheres as the atoms, it would be −0.0097 meV per magnetic atom, in place of −0.0106.", "In its projected form, r²SCAN sees the spin density only along the direction that is being tested, so a tilt of the spins away from that direction has no exchange field.", "The finest k-mesh has 192 points, with a smearing of 0.05 eV. The directions are compared by their free energies at that smearing. The PAW data and the cutoff, of 594 eV, are the defaults of the DFT code."]}, "run_times": {"this_property": ["r²SCAN single point (46 atoms, 24 k-points, spin-polarised): 22 s on 4 vCPUs (Intel Xeon).", "NumPy and SciPy, dipolar sum over the spin density: 44 s on 4 vCPUs (Intel Xeon).", "r²SCAN single point with force-theorem magnetic anisotropy, continued from the converged state, 2 runs (46 atoms, 24 k-points, spin-polarised): 1.7 min and 5.4 min (192-point k-mesh for the non-self-consistent bands) on 4 vCPUs (Intel Xeon).", "Together these used 33 vCPU-minutes."]}}